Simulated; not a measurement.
{"formula": "ZrSiO4", "space_group": "I4_1/amd", "property": "the thermal expansion, the Grüneisen parameter, and the volume and bulk modulus when warm", "method": {"name": "quasi-harmonic phonons, starting from the crystal as relaxed in r²SCAN", "program": "The DFT code; the learned potential PET-OMAD; the learned potential PET-MAD; the learned potential PET-OMat", "settings": {"functional": "r2SCAN", "axes": true}, "run_in": "r²SCAN", "by_quantity": ["bulk modulus: r²SCAN, Reuss's bound at 300 K", "Grüneisen parameter: r²SCAN, quasi-harmonic to first order, at 300 K", "heat capacity: r²SCAN, quasi-harmonic to first order, at constant pressure, with the electrons' part, if any, at 300 K", "linear thermal expansion: r²SCAN, quasi-harmonic to first order, at 300 K; a mean over directions", "mean linear thermal expansion: r²SCAN, quasi-harmonic to first order; a mean over directions"], "in_general": "Phonons at a few wavevectors are calculated with the crystal pulled and pushed, after relaxing it in the chosen functional. Grüneisen's relation gives the expansion, at the volume of 0 K. Further anharmonicity and magnetic disorder are left out. For 50 simple crystals at 300 K, PBEsol and r²SCAN were typically 5–10% off measurement, and one time in ten a quarter off (Adachi, 2009; Corruccini and Gniewek, 1961; others). The DFT code gives the forces and stresses. Our own scripts take the compliance and the phonons by finite differences, and sum over the modes. Learned potentials, on structures that they relaxed, usually guide the choice of wavevectors and swelling.", "caveats": ["Learned potentials only chose its wavevectors and screened its stability.", "This first-order formula was chosen here over the full quasi-harmonic one because it matched measured expansions better, and this crystal may have been among those compared."]}, "caution": "Some of these results are doubtful; see the notes after them.", "values": {"mean_linear_thermal_expansion_at_300_K_by_r²SCAN_in_10⁻⁶/K": 2.9, "mean_linear_thermal_expansion_from_300_to_1000_K_by_r²SCAN_in_10⁻⁶/K": 4.0, "mean_Grüneisen_parameter_at_300_K_by_r²SCAN": 0.75, "thermal_pressure_coefficient_at_300_K_by_r²SCAN_in_MPa/K": 1.88, "Reuss_bulk_modulus_at_300_K_by_r²SCAN_in_GPa": "217.5 (and 223.4 at 0 K without vibrations)", "heat_capacity_at_constant_pressure_at_300_K_by_r²SCAN_in_J/(K·mol_of_atoms)": 16.7, "volume_at_300_K_with_vibrations_by_r²SCAN_in_Å³_per_atom": "11.02 (and 10.95 without them)", "mean_linear_thermal_expansion_at_300_K_in_the_full_quasi-harmonic_approximation_by_r²SCAN_in_10⁻⁶/K": 2.9, "share_of_the_positive_part_of_the_expansion_at_300_K_that_modes_with_a_negative_Grüneisen_parameter_cancel_by_r²SCAN_in_%": 15, "thermal_expansion_along_a_at_300_K_by_r²SCAN_in_10⁻⁶/K": 2.2, "thermal_expansion_along_b_at_300_K_by_r²SCAN_in_10⁻⁶/K": 2.2, "thermal_expansion_along_c_at_300_K_by_r²SCAN_in_10⁻⁶/K": 4.2, "lowest_thermal_expansion_in_any_direction_at_300_K_by_r²SCAN_in_10⁻⁶/K": 2.2, "highest_thermal_expansion_in_any_direction_at_300_K_by_r²SCAN_in_10⁻⁶/K": 4.2}, "structure": {"origin_choice": 2, "cell": {"a": 6.624, "c": 5.988}, "sites": [["Zr", "4a", 0, 0.75, 0.125], ["Si", "4b", 0, 0.25, 0.375], ["O", "16h", 0, 0.066, 0.1959]], "relaxed_in": "r²SCAN", "starting_structure": "a measured one from the Crystallography Open Database"}, "notes_on_the_results": {"notes": ["Thermal expansion, quasi-harmonic to first order, in the DFT code with r²SCAN. The phonons are frozen waves at 3 special wavevectors, in supercells of up to 48 atoms, with the crystal pulled and pushed by up to 0.8%. As a check, a set that samples the zone more coarsely (2 special wavevectors, in supercells of up to 24 atoms) gives a mean coefficient of 3.1 × 10⁻⁶/K and a mean Grüneisen parameter of 0.80. Along an axis the two sets differ by up to 0.2. Both sets were chosen by the learned potentials PET-OMAD and PET-MAD, which give 2.9 and 3.2 × 10⁻⁶/K for the mean coefficient, on structures that the potentials relaxed and DFT didn't.", "At 300 K the mean linear coefficient is 2.9 × 10⁻⁶/K: 2.2 across c and 4.2 along c. The mean coefficient is 2.0 at 200 K, 3.4 at 400 K, 3.8 at 500 K, 4.2 at 700 K, 4.5 at 1000 K and 4.6 at 1300 K, and averages 4.0 from 300 to 1000 K. The modes and the stiffness are kept as at 0 K, so a real crystal's coefficient usually rises further when hot. At 100 K these wavevectors give 0.7, which may be far off, since they stand poorly for the lowest modes.", "At 300 K the coefficient is the mean Grüneisen parameter, 0.75, times the heat capacity, 2.51 J/(K cm³), over three times the bulk modulus, 218.5 GPa by Reuss's bound, all at the volume that zero-point motion gives at 0 K. The first two multiply to the thermal pressure coefficient, by which the pressure rises at fixed volume: 1.88 MPa/K. The full quasi-harmonic approximation, which lets the crystal soften as it swells and here, as a simplification, takes each frequency as a straight line in the strain, gives 2.9 × 10⁻⁶/K, and in insulators tends to overshoot.", "The lowest third of the modes, at 209 cm⁻¹ on average and with 52% of their kinetic energy on O, have a Grüneisen parameter of 0.38, and add 0.7 × 10⁻⁶/K to the mean coefficient. For the middle third (388 cm⁻¹, 75% on O) those are 1.12 and 1.6, and for the highest (825 cm⁻¹, 73% on O) 0.91 and 0.6. In the coarser set of wavevectors the parameters differ from these by up to 0.21, and the frequencies by up to 2%. Modes with a negative Grüneisen parameter cancel 15% of what the rest adds. In the coarser set that share is 9%.", "If the cell were held, the thermal pressure would grow by 1.68 across c and 2.64 along c, in MPa/K. The compliances that turn that into strain, at the volume of 0 K, are S₁₁ + S₁₂ = 2.68, S₁₃ = −0.87 and S₃₃ = 2.69 per TPa.", "Zero-point motion changes the static crystal's volume by +0.57%, and warming to 300 K by a further +0.12%, which makes 11.02 Å³ per atom. That takes the bulk modulus from the static crystal's 223.4 GPa to 217.5. The heat capacity at 300 K is 16.6 J/(K·mol of atoms) at constant volume, and 16.7 at constant pressure.", "In DFT the crystal is stable at the wavevectors that were calculated, near the volume that zero-point motion gives it, and hasn't been tested elsewhere. It is stable throughout the zone in the learned potentials PET-OMAD, PET-MAD and PET-OMat, on structures that the potentials relaxed and DFT didn't. Left out are defects, melting and other changes of phase, and any anharmonicity beyond the modes' shift with strain."], "on_the_method": {"caveats": ["The modes and the stiffness are kept as at 0 K, so a real crystal's coefficient usually rises further when hot. At 100 K these wavevectors give 0.7, which may be far off, since they stand poorly for the lowest modes."]}}, "run_times": {"this_calculation": ["The learned potential PET-OMAD, relaxation, and quasi-harmonic phonons in supercells (12-atom unit cell): 1.8 min on 4 vCPUs (AMD EPYC).", "The learned potential PET-MAD, relaxation, and quasi-harmonic phonons in supercells (12-atom unit cell): 2.5 min on 4 vCPUs (AMD EPYC).", "The learned potential PET-OMat, relaxation, and quasi-harmonic phonons in supercells (12-atom unit cell): 72 s on 4 vCPUs (AMD EPYC).", "r²SCAN single point, 78 runs: from 5 s (12 atoms, 192 k-points) to 74 s (24 atoms, 32 k-points) on 4 vCPUs (Intel Xeon), summing to 39 min.", "r²SCAN single point, 48 runs (48 atoms): from 13 s (16 k-points) to 65 s (3×3×3 k-mesh) on 16 vCPUs, summing to 24 min.", "Together these used 9.3 vCPU-hours."]}}